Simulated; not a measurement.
{"formula": "ScZrZn2Ga2", "space_group": "P-3m1", "property": "relaxed structure and formation energy", "method": {"name": "r²SCAN", "program": "dft", "known_error": "On alloys and other crystals with few anions or none in our tests, it missed measured formation enthalpies by 0.05 eV per atom and volumes by 1.5% on average. Its competing phases and elements may have used any of our builds. Put on one zero, their energies agreed within 0.13 meV per atom in nine of ten, but about one magnetic run in fifty ended in another state."}, "notes": ["A learned potential took the relaxation's first steps, and DFT finished it. No distortion of lower symmetry was looked for, except any that an order of spins or orbitals brings, so the crystal may be unstable against one.", "The hull is built from a list of measured and predicted phases of these elements, in the same method. Most of those were relaxed by a learned potential and then loosely by DFT, which in a few left the potential's cell as it was.", "In our tests the cohesive energies of 22 transition metals missed by 0.4 eV per atom on average, and a compound carries its elements' errors in proportion.", "The states at the Fermi level are averaged over about 0.1 eV.", "Our list of phases has no other structure of this formula, so none was compared."], "structure": {"cell": {"a": 4.268, "c": 6.507}, "sites": [["Sc", "1a", 0, 0, 0], ["Zr", "1b", 0, 0, 0.5], ["Zn", "2d", "1/3", "2/3", 0.2459], ["Ga", "2d", "1/3", "2/3", 0.7545]], "relaxed_in": "r²SCAN", "before_relaxation": {"source": "a calculated one from the Open Quantum Materials Database", "space_group": "P-3m1", "cell": {"a": 4.302, "c": 6.505}, "sites": [["Sc", "1a", 0, 0, 0], ["Zr", "1b", 0, 0, 0.5], ["Zn", "2d", "1/3", "2/3", 0.249], ["Ga", "2d", "1/3", "2/3", 0.7516]]}}, "values": {"formation_energy_eV_per_atom": -0.566, "energy_above_hull_meV_per_atom": 22, "cohesive_energy_eV_per_atom": 3.62, "band_gap_eV": 0.0, "states_at_fermi_level_per_eV_per_atom": 0.39, "unenhanced_sommerfeld_coefficient_mJ_per_K2_per_mol_of_atoms": 0.93, "density_g_per_cm3": 6.57, "volume_Å3_per_atom": 17.11, "magnetic_order": "none", "dimensions_of_bonding": 3, "is_polar": false, "nearest_neighbours_Å": {"Zn–Ga": 2.46, "Sc–Ga": 2.94, "Zr–Zn": 2.97}, "neighbours": {"Sc": "6 Ga at 2.94 Å, 6 Zn at 2.94 Å and 2 Zr at 3.25 Å", "Zr": "6 Zn at 2.97 Å, 6 Ga at 2.97 Å and 2 Sc at 3.25 Å", "Zn": "4 Ga (3 at 2.46 and 1 at 3.20 Å), 3 Sc at 2.94 Å and 3 Zr at 2.97 Å", "Ga": "4 Zn (3 at 2.46 and 1 at 3.20 Å), 3 Sc at 2.94 Å and 3 Zr at 2.97 Å"}, "lowest_mixture_of_other_formulas": [{"formula": "ScZnGa", "space_group": "P6_3mc", "share_of_atoms": 0.5, "formation_energy_eV_per_atom": -0.617, "structure_is_from": "our own calculations"}, {"formula": "ZrZnGa", "space_group": "Pnma", "share_of_atoms": 0.5, "formation_energy_eV_per_atom": -0.561, "structure_is_by_analogy": true}], "energy_above_that_mixture_meV_per_atom": 22}, "notes_on_the_results": {"notes": ["The formation energy is relative to hcp Sc (ferromagnetic in r²SCAN, unlike the real metal; the moments lower that metal by about 40 meV per Sc atom), ω-Zr (lower in r²SCAN than its usual form), hcp Zn and α-Ga.", "No lower state came from starting with parallel or opposed spins."]}, "run_times": {"relaxation_and_ground_state": ["The learned potential PET-MAD, first guess at the structure, which DFT may not use (6 atoms): 10 s on 4 vCPUs (AMD EPYC).", "r²SCAN single point, 8 runs: from 8 s (6 atoms, 108 k-points, spin-polarised) to 15 s (6 atoms, 384 k-points, spin-polarised, light settings) on 4 vCPUs (AMD EPYC), summing to 83 s.", "r²SCAN single point, 2 runs (12 atoms, spin-polarised, light settings): 11 s (192 k-points) and 16 s (256 k-points) on 16 vCPUs (AMD EPYC).", "r²SCAN relaxation (6 atoms, 450 k-points, 6 steps): 16 s on 4 vCPUs (AMD EPYC).", "r²SCAN single point with band energies (6 atoms, 450 k-points, bands at 254 k-points): 21 s on 4 vCPUs (AMD EPYC).", "Together these used 16 vCPU-minutes."]}}